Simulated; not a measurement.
{"material": "amorphous La₆₂Hf₃₈ oxynitride with 10% N", "nominal_atomic_percent": {"Hf": 14.56, "La": 23.76, "N": 6.17, "O": 55.51}, "how_its_cells_were_made": "The learned potential PET-MAD-S 1.6 cooled 6 melts of about 101 atoms (starting temperature 4200 to 4500 K) at 93 to 98 K/ps, with its pressure corrected to DFT's, to 45% of their starting temperature, and then to 300 K in a few ps. VASP, in r²SCAN+rVV10 without spin, then relaxed each glass's atoms and volume at 0 K. Springs kept the hot anions from pairing. So fast a quench leaves more disorder than a real glass has, and the composition may really crystallise or unmix.", "cell": "Number 3 of 6. One cell's values scatter about the glass's.", "atoms_in_the_cell": {"Hf": 15, "La": 24, "N": 6, "O": 57}, "structure": {"method": "A learned potential's quench, last relaxed in r²SCAN+rVV10 by our DFT code.", "cubic_cell_side_angstrom": 11.574, "positions_angstrom": {"Hf": [[7.12, 0.85, 7.34], [9.91, 2.45, 1.64], [10.03, 3.87, 7.26], [1.79, 1.44, 0.09], [11.3, 3.72, 4.04], [6.98, 8.23, 2.8], [7.5, 4.05, 0.46], [2.56, 7.45, 7.85], [2.94, 4.56, 9.64], [0.05, 7.1, 5.8], [1.95, 4.02, 1.88], [6.31, 0.06, 4.58], [2.05, 7.42, 11.14], [8.19, 6.15, 5.95], [1.99, 1.1, 8.02]], "La": [[9.6, 1.42, 9.89], [1.68, 0.68, 3.53], [9.7, 6.18, 2.37], [11.37, 4.48, 11.1], [1.95, 7.32, 3.14], [3.37, 10.27, 5.78], [7.2, 11.51, 1.17], [4.6, 10.34, 9.41], [5.67, 6.54, 9.1], [4.54, 2.85, 3.33], [10.62, 6.66, 8.86], [10.59, 0.71, 5.92], [8.12, 7.93, 11.28], [4.97, 6.17, 1.19], [9.63, 9.51, 4.4], [7.96, 9.22, 7.65], [4.82, 6.51, 5.41], [7.89, 2.99, 4.38], [4.89, 2.16, 10.96], [11.48, 9.97, 8.83], [5.19, 3.44, 7.23], [11.01, 10.31, 1.0], [1.94, 4.28, 6.06], [3.93, 10.15, 1.82]], "N": [[1.66, 3.12, 3.85], [2.98, 2.1, 1.69], [0.68, 8.1, 7.52], [2.12, 3.57, 11.21], [11.36, 3.93, 1.94], [8.46, 3.9, 2.23]], "O": [[1.44, 6.07, 9.54], [4.08, 4.15, 5.32], [11.48, 5.44, 7.0], [5.99, 10.81, 6.51], [9.37, 8.45, 9.26], [3.15, 8.39, 9.57], [3.18, 8.13, 1.1], [11.4, 2.93, 6.06], [0.53, 8.68, 10.96], [7.12, 2.04, 11.44], [6.9, 5.75, 10.87], [10.06, 2.12, 3.71], [11.38, 8.11, 4.0], [3.8, 6.1, 10.75], [0.3, 5.64, 4.23], [6.67, 4.84, 5.48], [2.58, 9.53, 3.68], [1.68, 11.24, 1.21], [2.68, 3.06, 8.03], [2.75, 10.81, 8.0], [4.33, 0.06, 3.98], [9.85, 6.3, 11.57], [6.7, 7.18, 6.89], [8.67, 2.3, 7.36], [9.11, 8.78, 1.88], [6.29, 9.11, 1.1], [9.35, 0.5, 1.37], [6.4, 8.67, 9.5], [8.18, 0.43, 5.43], [7.17, 10.13, 3.57], [5.56, 1.42, 8.48], [7.36, 6.56, 1.7], [3.41, 5.18, 2.69], [9.45, 4.62, 5.18], [1.89, 0.75, 6.0], [7.98, 11.38, 8.72], [9.31, 3.29, 11.36], [6.01, 1.91, 5.65], [5.01, 11.37, 11.51], [1.33, 6.09, 1.01], [9.7, 7.56, 6.34], [10.06, 10.25, 6.79], [11.22, 11.12, 3.87], [2.24, 6.78, 5.64], [5.58, 3.87, 1.22], [5.15, 7.66, 3.38], [6.57, 1.33, 2.98], [10.26, 10.89, 10.57], [2.75, 0.9, 10.0], [0.08, 0.77, 8.32], [11.41, 1.76, 0.13], [10.76, 3.56, 9.03], [3.66, 5.67, 7.78], [8.77, 5.39, 7.79], [4.9, 4.02, 9.51], [8.19, 7.32, 4.21], [4.07, 8.37, 6.92]]}}, "density": {"method": "The volume that VASP's r²SCAN+rVV10 gave after the learned potential's quench.", "known_error": "It was 4% from the measured density (root mean square) in 45 oxide glasses and dense films.", "g_per_cm3": 7.51}, "thermal_conductivity": {"method": "Calculated by the harmonic theory of Allen and Feldman, in r²SCAN+rVV10 without spin, by our plane-wave PAW DFT code. That relaxed the cell's atoms again at its volume, to 0.003 eV/Å, and found its force constants by perturbation theory, at 500 eV and Γ. They were interpolated to 4×4×4 wavevectors, with the long-ranged forces of the Born charges. A mode's diffusivity sums its couplings to the others by the heat flux, and we gave that sum's delta function a Gaussian's standard deviation of 0.84 meV, which is four spacings of the lower half of the modes. The modes have Bose–Einstein statistics, and the structure is frozen at every temperature. Anharmonicity, the long free paths of sound waves, any electrons' heat and a film's interfaces are left out.", "known_error": "It usually reads low, and it failed its check on films. For about 55 bulk oxide glasses at room temperature, it gave a median 0.8 of the measured value, and 0.65 to 1.1 for eight in ten. About a quarter of those were measured as diffusivities, which we multiplied by our own heat capacities. For 19 oxide and nitride films the median was 0.8 too, but that range was 0.5 to 1.6, and it predicted the changes between one laboratory's films no better than assuming none. In–Zn and In–Ga–Zn oxides read 0.45 to 0.75, and no oxide of Hf or Zr could be checked. Other temperatures are nearly unchecked, and the cold values can be much lower still, as Si₃N₄'s was at 100 K.", "at_300_k_w_per_m_k": 0.781, "along_x_y_and_z_at_300_k_w_per_m_k": [0.761, 0.789, 0.792], "by_temperature_w_per_m_k": {"100 K": 0.436, "150 K": 0.576, "200 K": 0.672, "250 K": 0.737, "300 K": 0.781, "400 K": 0.833, "500 K": 0.861, "600 K": 0.877}}, "dielectric_response": {"method": "Perturbation theory in r²SCAN+rVV10 by our DFT code, on a shifted 2×2×2 mesh, with the ions' part from the harmonic modes at Γ. One soft mode can dominate that part in a cell.", "known_error": "These weren't themselves checked against measurements. In 356 oxide cells both constants were a median 2% above those of a method in VASP, whose static constant erred by about 25% against measured oxides. That one was 1.6 to 1.8 times too high for five of nine films with much La or Zr, and only 0.4 to 0.6 of the four highest measured constants, those of Nb₂O₅, SrTa₂O₆, LaLuO₃ and a bismuth borate.", "electronic_dielectric_constant": 4.62, "static_dielectric_constant": 26.4, "mean_born_charges_e": {"Hf": 4.62, "La": 4.19, "N": -3.12, "O": -2.65}}, "run_times": ["r²SCAN+rVV10 relaxation, perturbation theory with a field and Allen–Feldman sums in our DFT code (102 atoms): 950 s on 16 vCPUs (AMD EPYC)."]}